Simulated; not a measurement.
{"formula": "Sc3Zr3MnAs2", "space_group": "P-62m", "property": "magnetocrystalline anisotropy and orbital moments", "method": {"name": "r²SCAN with spin–orbit coupling, in the projected form, by second variation, summed by tetrahedra", "program": "dft", "known_error": "On 20 ferromagnetic metals in our tests, given their measured structures and orders, it had the measured easy direction for 16 and the anisotropy constant within a factor of two for 10, but another order can reverse its sign. r²SCAN has no unique form for spins that can tilt. On 60 random magnets with small cells, in the DFT code but with smearing, older PAW data and coarser k-meshes, the spin–orbit part in its multicollinear form, which we trust less, differed from the projected form's by a median of 21%, and had the other sign for 6. In the projected form, second variation came within 10% of self-consistent runs for 56 of the 58 of those that had both."}, "notes": ["The anisotropy is for 0 K, and includes the dipolar energy. We haven't tested the orbital moments against measurements.", "The remaining notes are on the crystal's structure and ground state.", "r²SCAN can give a metal moments that are too large, or that the real one lacks, and can choose the wrong order."], "caution": "The crystal's structure or ground state is in some doubt; see the notes after the results.", "structure": {"cell": {"a": 7.382, "c": 3.889}, "sites": [["Sc", "3f", 0.4102, 0, 0], ["Zr", "3g", 0.7561, 0, 0.5], ["Mn", "1a", 0, 0, 0], ["As", "2d", "1/3", "2/3", 0.5]], "relaxed_in": "r²SCAN", "starting_structure": "a calculated one from the Open Quantum Materials Database"}, "values": {"anisotropy_constant_MJ_per_m3": -0.045, "anisotropy_energy_meV_per_magnetic_atom": -0.052, "easy_plane_at_right_angles_to": "c", "direction_is_clear_of_the_k_point_error": true, "orbital_moments_μB": {"spins along c": {"Sc": -0.004, "Zr": -0.003, "Mn": -0.006}, "spins along [210]": {"Sc": -0.002, "Zr": -0.005, "Mn": -0.005}}}, "ground_state": {"method": "r²SCAN", "program": "dft", "energy_above_hull_meV_per_atom": 76, "magnetic_order": "antiferromagnetic"}, "notes_on_the_results": {"notes": ["In the calculated order, spins are parallel out to 3.89 Å, and opposed in 2/3 of the Mn–Mn pairs at 7.38 Å and in none at 7.78 Å. The real crystal's pattern can be another.", "Spin–orbit coupling is added to the collinear state by second variation. In r²SCAN the spin moments within atomic spheres are Sc ±0.09 and ±0.03; Zr ±0.16; Mn ±2.75 μB.", "The spins lie in the plane at right angles to c. Along c they cost 0.052 meV per magnetic atom more, so K = −0.045 MJ/m³, to within about 0.005 from the k-points and how they are summed. The order has less symmetry than the crystal, and this is for the domain whose spins are reversed by the shortest step along [110] and kept by that along b.", "In meV per magnetic atom, the energy along [210] less that along c is made of −0.059 from spin–orbit coupling in second variation with smearing, −0.003 from removing the smearing and +0.010 from the dipolar fields between the atoms (without a sample's shape). Half the change in each element's spin–orbit energy is Sc −0.009, Zr +0.002, Mn −0.066, As +0.010. That splits what two elements cause together equally between them, and would add up to the first part if second order were exact.", "Orbital moments are means over a site's atoms, projected on orthogonalised (Löwdin) atomic orbitals, in second variation, and positive where parallel to the atom's spin.", "The dipolar part is summed over the spin density of the run without spin–orbit coupling. It leaves out each atom's field on itself, taking an atom to be all the points that lie nearest to it. With touching spheres as the atoms, it would be +0.006 meV per magnetic atom, in place of +0.010.", "In its projected form, r²SCAN sees the spin density only along the direction that is being tested, so a tilt of the spins away from that direction has no exchange field.", "The finest k-mesh has 1,200 points. The directions' energies are summed on it by tetrahedra, which have no smearing but converge more slowly with the k-mesh. The density, the spin and orbital moments and the elements' shares have a Gaussian smearing of 0.1 eV. The PAW data and the cutoff, of 528 eV, are the defaults of the DFT code.", "The remaining notes are on the crystal's structure and ground state.", "In its magnetic order, a distortion shifts atoms by up to 0.01 Å, which is averaged out in the structure that is given."]}, "run_times": {"this_property": ["r²SCAN single point (18 atoms, 150 k-points, spin-polarised): 42 s on 8 vCPUs (Intel Xeon).", "NumPy and SciPy, dipolar sum over the spin density: 5 s on 8 vCPUs (Intel Xeon).", "r²SCAN single point with force-theorem magnetic anisotropy, continued from the converged state (18 atoms, 150 k-points, 1,200-point k-mesh for the non-self-consistent bands, spin-polarised): 11 min on 8 vCPUs (Intel Xeon).", "Together these used 92 vCPU-minutes."]}}